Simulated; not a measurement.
{"formula": "ErS2", "space_group": "P2_1/c", "property": "infrared spectrum", "method": {"name": "r²SCAN, from the harmonic vibrations at Γ and the Born charges", "program": "our DFT code", "known_error": "In our tests of r²SCAN on 200 measured infrared and Raman lines of 41 crystals, half of the frequencies were within 1.6% and nine in ten within 7%, soft ones worst, but no intensity was compared with a measurement; none of those tests used our PAW files with 4f in the core."}, "notes": ["By symmetry, the optical modes are 9Ag + 9Bg, seen in Raman spectra alone; and 8Au + 7Bu, seen in infrared spectra alone.", "Only a few kinds of bond are examined in naming a mode's motion, so it may also stretch others.", "The lines are at their harmonic, transverse frequencies. Stability away from Γ wasn't calculated. Intensities are areas, averaged over directions and for a mole of the formula as it's written. A relative one has the largest as 100, and is null where symmetry forbids the line. Brackets give the direction of the field that is absorbed. Only the main shares of the kinetic energy are given.", "The remaining notes are on the crystal's structure and ground state.", "A real form can lie above another if it is made at high pressure or temperature. DFT can also misrank two forms, as r²SCAN puts rutile above anatase, and hcp Co above bcc.", "Er is calculated as trivalent, with its 4f electrons held in the core, so their moment and levels are left out. Its PAW file is pslibrary's, regenerated with an added f projector that was set by agreement with VASP."], "caution": "The crystal's structure or ground state is in some doubt; see the notes after the results.", "structure": {"cell": {"a": 7.81, "b": 3.86, "c": 7.78, "beta": 90.14}, "sites": [["Er", "4e", 0.2251, 0.2115, 0.3707], ["S", "4e", 0.1308, 0.7379, 0.1257], ["S", "4e", 0.4964, 0.6629, 0.3883]], "relaxed_in": "r²SCAN", "starting_structure": "a calculated one from the Materials Project"}, "values": {"infrared_active_lines": 15, "strongest_line_cm-1": 205, "its_intensity_km_per_mol": 297, "total_intensity_km_per_mol": 1203, "highest_polar_longitudinal_frequency_cm-1": 314, "lines": [{"frequency_cm-1": 63, "symmetry": "Ag", "relative_intensity": null, "raman_active": true, "kinetic_energy": "Er 97%"}, {"frequency_cm-1": 66, "symmetry": "Bg", "relative_intensity": null, "raman_active": true, "kinetic_energy": "Er 97%"}, {"frequency_cm-1": 74, "symmetry": "Bu (⊥ b)", "relative_intensity": 1, "raman_active": false, "kinetic_energy": "Er 94%"}, {"frequency_cm-1": 80, "symmetry": "Ag", "relative_intensity": null, "raman_active": true, "kinetic_energy": "Er 98%"}, {"frequency_cm-1": 81, "symmetry": "Au (∥ b)", "relative_intensity": 4, "raman_active": false, "kinetic_energy": "Er 92%"}, {"frequency_cm-1": 91, "symmetry": "Bg", "relative_intensity": null, "raman_active": true, "kinetic_energy": "Er 93%"}, {"frequency_cm-1": 118, "symmetry": "Bu (⊥ b)", "relative_intensity": 39, "raman_active": false, "kinetic_energy": "S 84%, Er 16%", "motion": "shifts S₂ groups"}, {"frequency_cm-1": 131, "symmetry": "Au (∥ b)", "relative_intensity": 24, "raman_active": false, "kinetic_energy": "S 70%, Er 30%", "motion": "shifts S₂ groups"}, {"frequency_cm-1": 139, "symmetry": "Bg", "relative_intensity": null, "raman_active": true, "kinetic_energy": "Er 96%"}, {"frequency_cm-1": 142, "symmetry": "Au (∥ b)", "relative_intensity": 10, "raman_active": false, "kinetic_energy": "Er 83%, S 17%"}, {"frequency_cm-1": 146, "symmetry": "Ag", "relative_intensity": null, "raman_active": true, "kinetic_energy": "Er 99%"}, {"frequency_cm-1": 147, "symmetry": "Bu (⊥ b)", "relative_intensity": 42, "raman_active": false, "kinetic_energy": "S 92%", "motion": "shifts S₂ groups"}, {"frequency_cm-1": 160, "symmetry": "Bu (⊥ b)", "relative_intensity": 40, "raman_active": false, "kinetic_energy": "S 92%", "motion": "stretches Er–S"}, {"frequency_cm-1": 161, "symmetry": "Au (∥ b)", "relative_intensity": 46, "raman_active": false, "kinetic_energy": "S 94%", "motion": "stretches Er–S"}, {"frequency_cm-1": 188, "symmetry": "Ag", "relative_intensity": null, "raman_active": true, "kinetic_energy": "S 99%", "motion": "stretches Er–S"}, {"frequency_cm-1": 193, "symmetry": "Au (∥ b)", "relative_intensity": 0, "raman_active": false, "kinetic_energy": "S 96%", "motion": "shifts S₂ groups"}, {"frequency_cm-1": 205, "symmetry": "Bu (⊥ b)", "relative_intensity": 100, "raman_active": false, "kinetic_energy": "S 77%, Er 23%", "motion": "stretches Er–S"}, {"frequency_cm-1": 217, "symmetry": "Bg", "relative_intensity": null, "raman_active": true, "kinetic_energy": "S 96%", "motion": "stretches Er–S"}, {"frequency_cm-1": 230, "symmetry": "Au (∥ b)", "relative_intensity": 34, "raman_active": false, "kinetic_energy": "S 92%", "motion": "shifts S₂ groups"}, {"frequency_cm-1": 242, "symmetry": "Bg", "relative_intensity": null, "raman_active": true, "kinetic_energy": "S 96%", "motion": "stretches Er–S"}, {"frequency_cm-1": 252, "symmetry": "Au (∥ b)", "relative_intensity": 12, "raman_active": false, "kinetic_energy": "S 97%", "motion": "stretches Er–S"}, {"frequency_cm-1": 253, "symmetry": "Bu (⊥ b)", "relative_intensity": 46, "raman_active": false, "kinetic_energy": "S 95%", "motion": "stretches Er–S"}, {"frequency_cm-1": 264, "symmetry": "Bg", "relative_intensity": null, "raman_active": true, "kinetic_energy": "S 96%", "motion": "stretches Er–S"}, {"frequency_cm-1": 276, "symmetry": "Ag", "relative_intensity": null, "raman_active": true, "kinetic_energy": "S 98%", "motion": "stretches Er–S"}, {"frequency_cm-1": 279, "symmetry": "Ag", "relative_intensity": null, "raman_active": true, "kinetic_energy": "S 99%", "motion": "stretches Er–S"}, {"frequency_cm-1": 286, "symmetry": "Ag", "relative_intensity": null, "raman_active": true, "kinetic_energy": "S 98%", "motion": "turns S₂ groups"}, {"frequency_cm-1": 290, "symmetry": "Bu (⊥ b)", "relative_intensity": 2, "raman_active": false, "kinetic_energy": "S 100%", "motion": "stretches Er–S"}, {"frequency_cm-1": 308, "symmetry": "Bg", "relative_intensity": null, "raman_active": true, "kinetic_energy": "S 99%"}, {"frequency_cm-1": 310, "symmetry": "Au (∥ b)", "relative_intensity": 3, "raman_active": false, "kinetic_energy": "S 99%", "motion": "stretches Er–S"}, {"frequency_cm-1": 323, "symmetry": "Ag", "relative_intensity": null, "raman_active": true, "kinetic_energy": "S 100%", "motion": "turns S₂ groups"}, {"frequency_cm-1": 326, "symmetry": "Bg", "relative_intensity": null, "raman_active": true, "kinetic_energy": "S 99%", "motion": "turns S₂ groups"}, {"frequency_cm-1": 381, "symmetry": "Bg", "relative_intensity": null, "raman_active": true, "kinetic_energy": "S 99%", "motion": "stretches S–S"}, {"frequency_cm-1": 400, "symmetry": "Ag", "relative_intensity": null, "raman_active": true, "kinetic_energy": "S 100%", "motion": "stretches S–S"}]}, "ground_state": {"method": "r²SCAN", "program": "our DFT code", "energy_above_hull_meV_per_atom": 29, "magnetic_order_without_4f_moments": "none"}, "notes_on_the_results": {"notes": ["The Born charges, as means over directions and each element's atoms, are 3.96 for Er and −1.98 for S. A line's dipole needn't follow from the mean Born charges, since their principal values run from −2.90 to 0.29 for S.", "The remaining notes are on the crystal's structure and ground state.", "Another structure of this formula, one from OQMD in space group C2/m, lies 21 meV per atom below the crystal.", "At its size, the gap in r²SCAN is typically 20 to 40% too narrow, by our tests, and can be under half the real one."]}, "run_times": {"this_property": ["Our DFT code, r²SCAN DFPT Γ-point phonons, permittivity and Born charges with their ground state (12 atoms, 72 k-points, 96-point k-mesh for the field's response in a reduced basis, 960-point k-mesh for the sum of the electric susceptibility): 3.5 min on 16 vCPUs (AMD EPYC)."]}}